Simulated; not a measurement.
{"molecule": "TaF4Cl", "what": "The cross section and rate for the ionisation of chlorotetrafluorotantalum by electrons, with its polarisability, in the gas", "formula": "ClF4Ta", "about": "Each species is calculated as one molecule in vacuum, in its lowest form found. Molecules are chosen to fill series, and some have never been made.", "series": ["The ions of MF4Cl, in the gas", "The ions of TaF4X, in the gas", "The ions of TaFₙCl, in the gas", "The ions of TaF₅₋ₙClₙ, in the gas"], "method": {"structure": "The lowest form found of the neutral, a singlet, from starts that the learned potential OrbMol-v2 proposed. It was relaxed in ωB97X-D3(BJ), in PySCF.", "cross_section": "The binary-encounter-Bethe (BEB) model of Kim and Rudd (Phys. Rev. A 50, 3954), a formula with no fitted constant, on the binding and kinetic energies of Hartree–Fock orbitals from PySCF 2.15.1. Those are in def2-TZVP. The level with the largest share (94%) of the orbital that ωB97X-D3(BJ)'s ion lacks is moved to ωB97M-V's vertical ionisation energy, as is any that lies above that, and the others keep Hartree–Fock's energies, which are often too deep. The rates depend strongly on those levels, so they're rougher than the peak. It's the total over all the ions that a collision gives, but leaves out excitation followed by autoionisation. Orbitals of like energies are listed together. Atoms beyond Ne have that basis uncontracted, and SBKJC core potentials, after Huo and Kim (Chem. Phys. Lett. 319, 576). Ionisation from those cores is left out.", "on_G₀W₀'s_levels": "The same sum, on ωB97X-D3(BJ)'s orbitals in that basis, with their binding energies from PySCF's G₀W₀ (density-fitted, by analytic continuation), and with no level moved. Each estimates a band of the photoelectron spectrum, without spin–orbit coupling, though beyond about 20 eV a real band often breaks up into satellites. Levels that DFT puts deeper than 40 eV only keep DFT's energies, and are marked so. A level's make-up is Löwdin's, in the free atoms' orbitals.", "dipole_and_polarisability": "ωB97M-V without its VV10 term, in PySCF, with all electrons in x2c-TZVPPall and diffuse functions. The polarisability is the electronic part alone, from the dipole in small static fields."}, "checks_against_measurements": ["On 1 measured peak cross section of a transition metal's compound, BEB on Hartree–Fock's levels is off by 0.30 Å² (2.0%), but that is too few to judge. BEB on G₀W₀'s levels is off by 9.7%.", "The rates, and the cross sections away from the peak, aren't checked.", "On 23 measured first photoelectron bands of transition metals' compounds (mostly closed shells), G₀W₀ is off by a mean of 0.25 eV (2.6%) and at most 0.7 eV, which passes the limit of 5% that was set beforehand. Their deeper levels aren't checked.", "On 16 measured polarisabilities (of hydrides, halides, three metallocenes and OsO4), ωB97M-V is off by a mean of 0.31 Å³ (3.6%), which passes the limit of 6% that was set beforehand, as do its trends. It had no case like this one, so this counts as unchecked."], "vertical_ionisation_energy_eV": {"ωB97M-V": 13.01, "PBE0-D3(BJ)": 12.87, "r²SCAN-D4": 12.66, "B2GP-PLYP-D3(BJ)": 12.98, "CCSD(T)": 13.05}, "Hartree–Fock_orbitals_[binding_eV,kinetic_eV,electrons]": [[14.1, 28.1, 2, "moved to the ionisation energy"], [14.4, 24.8, 2], [15.9, 31.6, 2], [17.7, 89.1, 4], [18.1, 81.8, 6], [18.7, 83.4, 2], [19.2, 77.5, 2], [19.8, 76.9, 4], [20.3, 75.7, 4], [20.8, 78.7, 2], [30.8, 16.0, 2], [42.1, 108.0, 2], [43.4, 105.2, 6], [55.0, 47.7, 6], [93.7, 36.2, 2], [716.3, 1013.4, 8]], "BEB_cross_section_Å²": {"15 eV": 0.188, "20 eV": 1.24, "30 eV": 4.25, "50 eV": 7.43, "70 eV": 8.74, "100 eV": 9.31, "200 eV": 8.42, "500 eV": 5.5, "1000 eV": 3.49}, "its_peak": {"eV": 108, "Å²": 9.33}, "BEB_rate_coefficient_for_Maxwellian_electrons_m³_per_s": {"kT = 2 eV": {"value": 3.2e-17, "with_the_methods'_highest_and_lowest_ionisation_energies": [3.2e-17, 3.6e-17]}, "kT = 3 eV": {"value": 4.7e-16, "with_the_methods'_highest_and_lowest_ionisation_energies": [4.7e-16, 5.1e-16]}, "kT = 5 eV": {"value": 5.1e-15, "with_the_methods'_highest_and_lowest_ionisation_energies": [5.1e-15, 5.3e-15]}, "kT = 10 eV": {"value": 4e-14, "with_the_methods'_highest_and_lowest_ionisation_energies": [4e-14, 4.1e-14]}}, "on_G₀W₀'s_levels": {"G₀W₀_levels_[binding_eV,kinetic_eV,electrons,make-up]": [[13.1, 33.1, 2, "85% Cl 3p"], [13.4, 27.6, 2, "89% Cl 3p"], [14.6, 46.6, 2, "59% Cl 3p, 31% F 2p"], [15.0, 91.3, 2, "99% F 2p"], [15.5, 87.8, 4, "98% F 2p"], [15.6, 72.5, 2, "81% F 2p"], [15.8, 81.7, 2, "91% F 2p"], [16.2, 84.9, 2, "98% F 2p"], [16.9, 71.9, 4, "80% F 2p"], [17.5, 78.9, 4, "82% F 2p"], [17.6, 69.6, 2, "78% F 2p, 21% Ta 5d"], [18.1, 79.4, 2, "80% F 2p"], [25.9, 16.1, 2, "89% Cl 3s"], [36.5, 107.7, 4, "90% F 2s"], [37.4, 107.6, 4, "88% F 2s"], [49.3, 46.8, 6, "95% Ta 5p", "DFT's"], [83.6, 36.6, 2, "98% Ta 5s", "DFT's"], [674.5, 1012.9, 8, "100% F 1s", "DFT's"]], "BEB_cross_section_Å²": {"15 eV": 0.251, "20 eV": 2.12, "30 eV": 5.68, "50 eV": 9.27, "70 eV": 10.7, "100 eV": 11.2, "200 eV": 9.96, "500 eV": 6.42, "1000 eV": 4.05}, "its_peak": {"eV": 102, "Å²": 11.2}, "BEB_rate_coefficient_for_Maxwellian_electrons_m³_per_s": {"kT = 2 eV": 5e-17, "kT = 3 eV": 7.3e-16, "kT = 5 eV": 7.4e-15, "kT = 10 eV": 5.4e-14}, "agreement": "Its first level, at 13.14 eV, is 1% above ωB97M-V's vertical ionisation energy. Its peak is 20% above that on Hartree–Fock's levels, and its rate at kT = 3 eV is 53% above theirs."}, "in_ωB97M-V": {"dipole_moment_D": 0.72, "mean_polarisability_Å³": 8.0}, "atoms_in_ωB97X-D3(BJ)_Å": "Ta 0.000 0.000 0.000; F 0.259 1.278 -1.313; F 1.823 -0.432 -0.132; F -1.840 0.367 -0.074; F -0.392 -1.778 -0.330; Cl 0.173 0.660 2.163", "run_times": ["ωB97X-D3(BJ) relaxations of a neutral species, with its vibrations, and its single points in four functionals and with spin–orbit coupling, and its ions at that structure, its Hartree–Fock orbitals and its dipole in small fields, in PySCF (6 atoms): 602 s on 8 vCPUs (AMD EPYC).", "ωB97X-D3(BJ) single points of a neutral and its cation, with the neutral's Hartree–Fock orbitals and G0W0 levels, in PySCF (6 atoms): 65 s on 4 vCPUs (AMD EPYC)."]}